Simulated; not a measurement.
{"formula": "Cu3Sb2", "space_group": "Ibam", "property": "plasma frequency and Fermi velocity", "method": {"name": "r²SCAN", "program": "The DFT code and BoltzTraP2 26.3.1", "known_error": "In our tests on 28 metals, its plasma frequencies missed the measured ones by 13% in the median and were mostly too high, most of all in the magnets Fe and FeSn, at 1.7 and 2.6 times the measured."}, "notes": ["BoltzTraP2 interpolated the bands from 15766 irreducible k-points. The sums over the Fermi surface are at 300 K, without spin–orbit coupling. The plasma frequency is Drude's, unscreened. All electrons are taken to have one mean free path λ, which isn't calculated. Correlations that make electrons heavier are left out."], "values": {"plasma_frequency_eV": 6.5, "rms_fermi_velocity_1e5_m_per_s": 8.74, "resistivity_times_mean_free_path_1e-16_ohm_m2": 10.5, "lowest_plasma_frequency_eV": 5.81, "highest_plasma_frequency_eV": 7.19, "resistivity_times_mean_free_path_along_best_axis_1e-16_ohm_m2": 8.83, "resistivity_times_mean_free_path_along_worst_axis_1e-16_ohm_m2": 12.7}, "structure": {"cell": {"a": 6.044, "b": 10.833, "c": 5.465}, "sites": [["Cu", "4a", 0, 0, 0.25], ["Cu", "8j", 0.2142, 0.3826, 0], ["Sb", "8j", 0.2165, 0.6394, 0]], "relaxed_in": "r²SCAN", "starting_structure": "a calculated one from the Alexandria database"}, "ground_state": {"method": "r²SCAN", "program": "dft", "energy_above_hull_meV_per_atom": 87, "magnetic_order": "none"}, "notes_on_the_results": {"notes": ["The plasma frequency is 7.19 eV along c, 6.42 along b and 5.81 along a, with a root mean square of 6.50. On their own k-mesh, these sums have 0.38 states per eV and atom at the Fermi level.", "The resistivity times λ is 8.83 × 10⁻¹⁶ Ω m² along c, 10.7 along b and 12.7 along a, with a harmonic mean of 10.5.", "The remaining notes are on the crystal's structure and ground state.", "The crystal's relaxation began in space group C2/c with 10 atoms in the primitive cell, and ended within 0.03 Å of the higher symmetry of space group Ibam."]}, "run_times": {"this_property": ["r²SCAN single point with band energies, 36 runs (10 atoms, 245 k-points): from 11 s (bands at 121 k-points) to 96 s (bands at 943 k-points) on 16 vCPUs, summing to 28 min.", "BoltzTraP2, band interpolation and Boltzmann transport, 4 runs (10 atoms): from 6 s (8 bands, 121 irreducible k-points) to 38 s (9 bands, 2,414 irreducible k-points) on 4 vCPUs (AMD EPYC), summing to 69 s.", "BoltzTraP2, band interpolation and Boltzmann transport, 2 runs (10 atoms, 9 bands): 2.2 min (7,540 irreducible k-points) and 15 min (15,766 irreducible k-points) on 32 vCPUs.", "Together these used 17 vCPU-hours."]}}